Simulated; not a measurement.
{"formula": "Sr3Pt3Ga8", "space_group": "Immm", "property": "orbital make-up of the electronic states", "method": {"name": "r²SCAN, with Löwdin's projections of the states", "program": "our DFT code", "known_error": "In our tests on 61 crystals, our DFT code and VASP agreed within 0.05 eV on a centre and 1 point on a share nine times in ten, but another choice of orbitals often changes a share by 10 to 60% of itself, and typically moves a centre by 0.1 eV, or by 0.3 for an early metal's d and 0.7 for a metal's p."}, "notes": ["Our DFT code projects the states on free atoms' orbitals, made orthogonal by Löwdin's method, and our own script averages over energy, so counts and shares are approximate.", "A shell's centre is the mean energy of the middle 80% of its filled states, over all its element's atoms, and its marks are the means around their 10% and 90% points. Its count includes its share of the bonds, so a formally empty shell has one too.", "Energies are from the Fermi level, and states are counted down to −12 eV, or −17 for Ga 4s and Ga 4p. A shell may have gaps between its marks, so its centre is a mean and needn't be a level. Weight in a distant band can pull a mark far out, and the centre too.", "Densities of states are of both spins, and are converged to about 5%, except beside narrow peaks and in dips. Those at the Fermi level are averaged over about 0.1 eV, so beside a steep edge they take in its tail.", "The rest of the states lies in shells that aren't named, such as most elements' outer s, or in no orbital, as between the atoms. Most metals' empty p shells aren't projected on, so their neighbours' counts and shares take in part of that weight.", "The empty d shell of Sr is projected on for the shares, and not for the counts.", "The d shell of Sr is wide enough to take in part of the neighbours' states, so its weight at the Fermi level can be too high.", "These states are calculated without spin–orbit coupling, which would split Pt 5d."], "structure": {"cell": {"a": 4.364, "b": 10.405, "c": 12.603}, "sites": [["Sr", "2a", 0, 0, 0], ["Sr", "4i", 0, 0, 0.3287], ["Pt", "2d", 0.5, 0, 0.5], ["Pt", "4h", 0, 0.2537, 0.5], ["Ga", "8l", 0, 0.287, 0.1136], ["Ga", "8l", 0, 0.3543, 0.3186]], "relaxed_in": "r²SCAN", "starting_structure": "a calculated one from the Alexandria database"}, "values": {"filled_shells": {"Pt 5d": {"electrons_per_atom": 9.1, "centre_eV": -3.38, "lower_mark_eV": -5.1, "upper_mark_eV": -1.9}, "Ga 4s": {"electrons_per_atom": 1.2, "centre_eV": -6.46, "lower_mark_eV": -9.3, "upper_mark_eV": -1.9}, "Ga 4p": {"electrons_per_atom": 2.3, "centre_eV": -3.13, "lower_mark_eV": -7.5, "upper_mark_eV": -0.6}}, "states_at_the_fermi_level_per_eV_per_atom": 0.23, "mean_states_per_eV_per_atom_in_ranges_from_the_fermi_level": {"−1.5 to 0 eV": 0.42, "−0.3 to 0 eV": 0.25, "0 to 0.3 eV": 0.25, "0 to 1.5 eV": 0.32}, "shares_at_the_fermi_level_percent": {"Ga 4p": 56, "Sr 4d": 18, "Pt 5d": 13, "Ga 4s": 7, "the rest": 6}, "states_at_the_fermi_level_per_eV_per_atom_of_its_element": {"Sr 4d": 0.19, "Pt 5d": 0.14, "Ga 4s": 0.028, "Ga 4p": 0.22}}, "ground_state": {"method": "r²SCAN", "program": "our DFT code", "energy_above_hull_meV_per_atom": 97, "magnetic_order": "none"}, "notes_on_the_results": {"notes": ["Within 1.5 eV of the Fermi level the density of states, per eV and atom and averaged over about 0.1 eV, is highest (0.61) at −0.75 eV. Within 1.5 eV of the Fermi level it is lowest (0.23) at the Fermi level."]}, "run_times": {"this_property": ["Our DFT code, r²SCAN single point with density of states, 2 runs (14 atoms, 9×9×9 k-mesh, 16×16×16 k-mesh for the density of states): 2.8 to 4.0 min each on 16 vCPUs (Intel Xeon).", "Of these, the runs added for the analysis of the shells (methods run: r²SCAN) used 45 vCPU-minutes.", "Of these, the runs added for the analysis of the Fermi level (methods run: r²SCAN) used 64 vCPU-minutes.", "A calculation may also rest on runs that weren't added for it."]}}